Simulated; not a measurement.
{"material": "amorphous SiO₂/largely crystalline HfO₂ with an oxide layer of 75% Be and 25% Y", "family": "dipole layers between amorphous silica and largely crystalline hafnia", "design": {"dopant": "Be", "codopant": "Y", "share": 25}, "added_cations_1e14_per_cm2": {"Be": 5.44, "Y": 1.81}, "method": "Learned potentials made this structure. NEP89 quenched the two films, and PET-MAD relaxed them, and then, with every mass set to 25 u, melted the middle of the stack at 5000 K, held it at 3200 K for 4.5 ps, cooled it to 1400 K in 9 ps and then to 100 K, and relaxed it. r²SCAN at 500 eV (PAW, Γ point, dipole correction) then relaxed it for up to 12 steps, towards 0.12 eV/Å. Atoms tagged 0 stayed where the potentials put them, and those tagged 2 moved as one body. The undoped stacks' and crystalline oxides' values were calculated beforehand in the DFT code, with the same PAW files. A threshold shift is the vacuum step of a blank, which is the same stack with a layer of HfO₂, less this stack's.", "check_against_measurements": "This method missed its check: for six elements, differences between mean shifts were 0.32 V off, where 0.25 was allowed and predicting no change gives 0.44. That supports a large change's direction, and not its size. The other quantities are unchecked. No measured shift was compared for Be. Measured with Y alone, in other stacks: −0.14 V for 0.1 nm of its oxide, and −0.22 V for 0.7 nm (Zheng et al., IEEE Transactions on Electron Devices, 2022).", "limits": "There is no silicon channel, gate metal or fixed charge, and the layer was put at the interface by hand. The potentials have no explicit long-range electrostatics. PET-MAD's energies favour large dipoles more than r²SCAN's do, so it probably exaggerates differences between layers. The slab's free faces can set its gap. The melt's height is fixed by an assumed volume for each oxide, which the added thickness mostly repeats.", "note": "This is one small glass. Its step scatters from glass to glass by 0.6 to 1.2 V, depending on the layer, so only the mean of many is a prediction. A state's shares are as the DFT code divides it among the atoms, and another division would give other shares.", "zero_of_the_shifts": "The blank only adds HfO₂ to HfO₂, which should shift nothing, yet its vacuum step lies 0.26 ± 0.05 V from that of the stack with no layer, for an unknown cause. So the zero of these shifts is unsure by about that much, and those from the blank were mostly more negative than the measured ones. This layer's mean shift is negative from the blank and positive from the stack with no layer, so the calculation doesn't show which way it moves a threshold.", "threshold_shift_of_all_cells_V": {"mean": -0.084, "standard_error": 0.073, "cells": 128, "mean_from_the_stack_with_no_layer": 0.18}, "r2SCAN": {"vacuum_step_hafnia_less_silica_eV": -1.981, "slab_gap_eV": 4.058, "highest_filled_state_shares": {"O": 0.94, "Si": 0.04, "Hf": 0.0, "Be": 0.02, "Y": 0.0}, "lowest_empty_state_shares": {"O": 0.4, "Si": 0.0, "Hf": 0.59, "Be": 0.0, "Y": 0.01}, "threshold_shift_V": 0.752, "largest_force_left_eV_per_angstrom": 0.168, "dopants": {"Be": {"effective_coordination_number": 2.94, "oxygen_bond_angstrom": 1.555, "share_of_its_oxygens_on_Si": 0.58, "share_of_its_oxygens_on_Hf": 0.63}, "Y": {"effective_coordination_number": 4.05, "oxygen_bond_angstrom": 2.217, "share_of_its_oxygens_on_Si": 0.38, "share_of_its_oxygens_on_Hf": 0.75}}, "Si_O_Si_bridges": 39, "oxygens_on_one_Si": 18, "O_O_bonds": 0}, "structure_from_the_learned_potentials": {"cell_angstrom": [10.5, 10.5, 28.0], "elements": "O Si O O Si Si O O O O O Si O Si O Si O O Si O O O O Si Si O Si O Si O Si O O O Si Si O O Si O O O Si O Si O Si Si Si O O O Si Si O O O Si O O O O O O O Si O O O O O O O O O Hf Hf O O O O O O O O Hf O O O O O O O Hf O O O O O O Hf Hf O O O O Hf O Hf Hf O O O Hf Hf O O O O Hf O O O Hf O Hf O O O Hf Hf Hf O Hf O Hf O Hf Hf Hf Hf O O Hf O Be O O O O Be O O Y Be Be Be O Be Y O", "tags": "10000011001001100010110110111100101010111001000100110000111000100000101021221112222212211222121221111221111112211112122111212222222222111122111111111111111111111", "positions_angstrom": [[8.742, 9.334, 9.577], [5.124, 1.172, 6.198], [5.323, 3.706, 8.536], [8.865, 1.651, 5.901], [7.66, 2.62, 6.42], [10.136, 1.412, 6.871], [4.974, 10.208, 11.824], [3.401, 0.805, 10.151], [8.237, 4.099, 6.168], [4.528, 6.225, 8.542], [10.021, 9.709, 11.905], [8.641, 9.618, 8.028], [7.549, 8.554, 5.177], [4.915, 10.234, 15.823], [6.115, 1.704, 10.237], [0.167, 6.698, 8.562], [8.772, 8.165, 7.326], [3.753, 8.69, 9.003], [2.847, 9.978, 9.348], [9.89, 0.076, 7.75], [3.45, 2.815, 11.806], [6.325, 10.311, 16.731], [0.75, 8.021, 7.766], [9.491, 5.38, 10.956], [1.137, 9.765, 11.753], [2.434, 0.303, 8.062], [6.68, 5.477, 12.414], [8.0, 5.926, 11.474], [3.894, 4.396, 11.492], [3.34, 4.506, 9.972], [5.025, 7.752, 8.587], [9.002, 6.321, 5.358], [7.264, 10.048, 11.37], [10.246, 2.674, 7.9], [2.452, 1.852, 10.943], [6.013, 2.256, 8.733], [9.446, 1.377, 10.248], [3.163, 4.462, 7.139], [10.2, 2.603, 9.58], [7.158, 4.427, 13.525], [6.25, 6.861, 13.238], [3.552, 1.296, 5.818], [1.809, 5.321, 6.837], [4.447, 8.926, 14.853], [9.44, 5.14, 6.386], [1.423, 5.681, 8.39], [2.34, 0.419, 6.452], [10.272, 4.541, 13.888], [8.935, 7.883, 5.718], [7.305, 10.165, 7.304], [1.574, 9.445, 10.224], [1.779, 0.815, 12.066], [4.047, 4.688, 8.531], [1.264, 8.144, 6.217], [5.156, 1.198, 7.836], [0.493, 4.634, 6.116], [5.988, 8.115, 9.846], [6.227, 0.846, 11.612], [9.538, 4.023, 10.097], [9.471, 5.82, 7.864], [0.996, 1.225, 6.046], [10.416, 8.448, 5.313], [10.27, 5.072, 12.371], [2.024, 6.709, 5.97], [6.22, 2.295, 5.708], [6.49, 9.203, 6.255], [7.465, 2.416, 8.024], [5.609, 8.139, 7.111], [10.205, 6.636, 10.158], [2.268, 9.375, 5.93], [1.281, 2.565, 10.103], [5.518, 10.246, 5.521], [4.508, 5.016, 22.773], [5.697, 5.686, 18.779], [6.993, 10.265, 21.006], [8.468, 3.266, 22.393], [9.999, 6.811, 18.642], [5.822, 8.513, 19.172], [8.458, 8.734, 17.948], [1.743, 3.262, 21.007], [4.51, 8.514, 22.77], [6.99, 3.267, 21.01], [9.715, 3.274, 20.805], [4.511, 1.515, 22.77], [8.307, 6.08, 18.147], [5.878, 5.016, 21.3], [4.468, 10.268, 20.813], [6.963, 7.83, 15.875], [7.176, 2.062, 15.448], [1.743, 6.762, 21.009], [2.068, 1.51, 22.82], [9.763, 1.518, 22.759], [5.619, 3.269, 17.515], [0.629, 5.013, 21.292], [9.713, 3.084, 14.324], [7.322, 8.517, 22.821], [2.067, 5.01, 22.822], [0.5, 1.44, 19.067], [3.117, 8.656, 19.033], [9.392, 8.171, 14.776], [9.915, 3.118, 18.606], [0.632, 8.512, 21.29], [4.464, 6.768, 20.815], [0.313, 6.623, 16.675], [9.788, 0.184, 16.596], [8.471, 3.416, 17.244], [6.86, 1.844, 17.57], [6.293, 5.34, 16.122], [8.265, 9.433, 15.888], [0.633, 1.512, 21.289], [7.323, 1.515, 22.82], [4.774, 7.411, 17.071], [5.706, 1.155, 19.132], [9.742, 10.327, 18.689], [5.181, 6.919, 15.151], [2.068, 8.514, 22.821], [0.229, 4.981, 19.109], [6.992, 6.765, 21.011], [1.745, 10.263, 21.004], [3.394, 10.361, 13.466], [3.346, 5.844, 15.232], [8.462, 1.426, 18.796], [9.761, 5.018, 22.766], [6.813, 7.302, 17.834], [9.763, 8.514, 22.761], [8.469, 6.764, 22.394], [4.463, 3.271, 20.815], [9.716, 6.766, 20.805], [7.321, 5.015, 22.823], [3.213, 3.261, 22.399], [8.469, 10.264, 22.391], [5.88, 1.515, 21.299], [9.719, 10.266, 20.805], [3.215, 10.262, 22.396], [0.31, 8.602, 19.165], [7.734, 3.975, 15.344], [2.217, 0.791, 14.666], [3.896, 6.887, 18.823], [3.215, 6.762, 22.399], [5.881, 8.516, 21.298], [4.534, 10.037, 18.741], [2.746, 5.499, 18.103], [9.334, 5.488, 14.861], [1.692, 5.148, 16.553], [3.818, 0.034, 16.952], [5.944, 9.199, 10.863], [3.184, 5.337, 12.553], [5.026, 0.772, 14.591], [1.313, 4.685, 14.441], [2.065, 8.977, 12.826], [5.779, 4.723, 17.548], [7.589, 10.147, 14.18], [5.492, 4.784, 11.535], [8.289, 8.609, 12.792], [2.67, 5.327, 13.923], [6.628, 1.147, 14.223], [9.097, 10.422, 10.57], [0.819, 3.358, 16.946], [9.811, 6.853, 15.434], [0.525, 1.676, 15.496], [6.582, 1.761, 12.819]]}, "structure_after_r2SCAN": {"cell_angstrom": [10.5, 10.5, 28.0], "elements": "O Si O O Si Si O O O O O Si O Si O Si O O Si O O O O Si Si O Si O Si O Si O O O Si Si O O Si O O O Si O Si O Si Si Si O O O Si Si O O O Si O O O O O O O Si O O O O O O O O O Hf Hf O O O O O O O O Hf O O O O O O O Hf O O O O O O Hf Hf O O O O Hf O Hf Hf O O O Hf Hf O O O O Hf O O O Hf O Hf O O O Hf Hf Hf O Hf O Hf O Hf Hf Hf Hf O O Hf O Be O O O O Be O O Y Be Be Be O Be Y O", "tags": "10000011001001100010110110111100101010111001000100110000111000100000101021221112222212211222121221111221111112211112122111212222222222111122111111111111111111111", "positions_angstrom": [[8.78, 9.349, 9.585], [5.124, 1.172, 6.198], [5.323, 3.706, 8.536], [8.865, 1.651, 5.901], [7.66, 2.62, 6.42], [10.136, 1.412, 6.871], [4.988, 10.286, 11.832], [3.433, 0.82, 10.144], [8.237, 4.099, 6.168], [4.528, 6.225, 8.542], [10.126, 9.694, 11.859], [8.641, 9.618, 8.028], [7.549, 8.554, 5.177], [5.204, 10.26, 15.753], [6.162, 1.666, 10.216], [0.167, 6.698, 8.562], [8.772, 8.165, 7.326], [3.753, 8.69, 9.003], [2.877, 9.993, 9.344], [9.89, 0.076, 7.75], [3.498, 2.833, 11.812], [6.608, 10.277, 16.686], [0.75, 8.021, 7.766], [9.564, 5.372, 10.945], [1.243, 9.801, 11.772], [2.434, 0.303, 8.062], [6.754, 5.406, 12.413], [8.071, 5.861, 11.487], [3.968, 4.398, 11.473], [3.365, 4.51, 9.977], [5.025, 7.752, 8.587], [9.002, 6.321, 5.358], [7.226, 9.919, 11.383], [10.246, 2.674, 7.9], [2.497, 1.877, 10.938], [6.013, 2.256, 8.733], [9.583, 1.368, 10.25], [3.163, 4.462, 7.139], [10.284, 2.617, 9.569], [7.185, 4.398, 13.588], [6.345, 6.836, 13.16], [3.552, 1.296, 5.818], [1.809, 5.321, 6.837], [4.668, 8.96, 14.795], [9.44, 5.14, 6.386], [1.423, 5.681, 8.39], [2.34, 0.419, 6.452], [10.423, 4.599, 13.84], [8.935, 7.883, 5.718], [7.305, 10.165, 7.304], [1.63, 9.451, 10.241], [1.778, 0.873, 12.049], [4.047, 4.688, 8.531], [1.264, 8.144, 6.217], [5.156, 1.198, 7.836], [0.493, 4.634, 6.116], [5.978, 8.077, 9.856], [6.334, 0.815, 11.584], [9.6, 4.014, 10.101], [9.471, 5.82, 7.864], [0.996, 1.225, 6.046], [10.416, 8.448, 5.313], [10.403, 5.147, 12.328], [2.024, 6.709, 5.97], [6.22, 2.295, 5.708], [6.49, 9.203, 6.255], [7.465, 2.416, 8.024], [5.609, 8.139, 7.111], [10.212, 6.66, 10.149], [2.268, 9.375, 5.93], [1.366, 2.613, 10.065], [5.518, 10.246, 5.521], [4.946, 5.036, 22.632], [5.996, 5.639, 18.682], [7.431, 10.285, 20.865], [8.906, 3.285, 22.251], [10.285, 6.839, 18.501], [6.261, 8.509, 19.041], [8.871, 8.645, 17.773], [2.181, 3.282, 20.866], [4.948, 8.534, 22.629], [7.428, 3.286, 20.869], [10.153, 3.294, 20.664], [4.949, 1.535, 22.629], [8.606, 6.012, 18.078], [6.316, 5.036, 21.159], [4.906, 10.287, 20.672], [7.234, 7.894, 15.726], [7.644, 1.887, 15.342], [2.181, 6.782, 20.868], [2.506, 1.53, 22.679], [10.201, 1.537, 22.618], [6.338, 3.338, 17.042], [1.067, 5.032, 21.151], [9.928, 3.113, 14.192], [7.76, 8.536, 22.68], [2.506, 5.03, 22.681], [0.924, 1.432, 18.926], [3.538, 8.71, 18.997], [9.67, 8.134, 14.622], [10.355, 3.125, 18.475], [1.07, 8.531, 21.148], [4.902, 6.787, 20.673], [0.566, 6.623, 16.549], [10.122, 0.175, 16.46], [8.961, 3.316, 17.087], [7.341, 1.727, 17.454], [6.557, 5.54, 16.114], [8.607, 9.405, 15.726], [1.071, 1.531, 21.148], [7.761, 1.534, 22.679], [5.069, 7.503, 17.005], [6.081, 1.252, 18.966], [10.199, 10.313, 18.53], [5.399, 6.959, 15.079], [2.506, 8.533, 22.679], [0.602, 5.013, 18.938], [7.43, 6.785, 20.869], [2.183, 10.283, 20.863], [3.598, 10.362, 13.459], [3.585, 5.863, 15.169], [8.88, 1.362, 18.708], [10.199, 5.037, 22.625], [7.155, 7.261, 17.656], [10.201, 8.534, 22.62], [8.907, 6.783, 22.252], [4.901, 3.29, 20.674], [10.154, 6.786, 20.664], [7.759, 5.035, 22.682], [3.652, 3.281, 22.258], [8.907, 10.284, 22.249], [6.318, 1.534, 21.158], [10.157, 10.286, 20.664], [3.653, 10.281, 22.255], [0.712, 8.595, 19.024], [7.867, 3.91, 15.375], [2.505, 0.937, 14.599], [4.237, 6.92, 18.735], [3.653, 6.781, 22.258], [6.319, 8.536, 21.157], [4.968, 10.038, 18.605], [3.05, 5.576, 18.014], [9.443, 5.481, 14.828], [1.979, 5.181, 16.486], [4.116, 0.062, 16.885], [5.939, 9.154, 10.872], [3.308, 5.408, 12.498], [5.33, 0.794, 14.536], [1.459, 4.827, 14.385], [2.193, 9.043, 12.843], [6.122, 4.757, 17.432], [7.822, 10.077, 14.058], [5.584, 4.708, 11.517], [8.398, 8.524, 12.642], [2.825, 5.421, 13.874], [6.964, 1.076, 14.122], [9.38, 10.399, 10.491], [1.211, 3.348, 16.834], [10.045, 6.825, 15.332], [0.742, 1.748, 15.345], [6.859, 1.72, 12.734]]}, "run_times": ["melt and quench of 2 cells with the learned potential PET-MAD, 64 runs (161 atoms): 2,073 to 7,025 s each on 4 vCPUs (AMD EPYC, Intel Xeon).", "r²SCAN relaxation, 128 runs (161 atoms): 112 to 794 s each on 16 vCPUs (AMD EPYC, Intel Xeon).", "HSE06 single point, 4 runs (161 atoms): 350 to 705 s each on 16 vCPUs (AMD EPYC, Intel Xeon)."]}